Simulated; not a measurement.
{"formula": "FrAcMnSe3", "space_group": "Cmcm", "property": "magnetocrystalline anisotropy and orbital moments", "method": {"name": "r²SCAN with spin–orbit coupling, in the projected form, by second variation", "program": "dft", "known_error": "On insulators with first-row d³ or high-spin d⁵ ions in our tests, it missed the measured anisotropy by up to 0.35 meV per magnetic atom. On eight of those in the DFT code, second variation missed by up to 0.13 meV, which was half of that crystal's measured value, and gave the wrong sign for one with a tiny anisotropy. r²SCAN has no unique form for spins that can tilt. On 60 random magnets with small cells, in the DFT code but with older PAW data and coarser k-meshes, the spin–orbit part in its multicollinear form, which we trust less, differed from the projected form's by a median of 21%, and had the other sign for 6. In the projected form, second variation came within 10% of self-consistent runs for 56 of the 58 of those that had both."}, "notes": ["In the calculated order, spins are opposed in all of the Mn–Mn pairs at 4.48 Å and in none at 6.13 Å. The real crystal's pattern can be another.", "With so heavy an element, second variation can be a third off a self-consistent result.", "The anisotropy is for 0 K, and includes the dipolar energy. We haven't tested the orbital moments against measurements.", "The remaining notes are on the crystal's structure and ground state.", "Nearly all the compounds of Fr from which the hull is built are copies of like elements' compounds, so a missing competing phase is likelier than usual.", "Without a U, the gap in r²SCAN+rVV10 of a compound with moments on an open d shell can be several times too narrow.", "r²SCAN+rVV10 can choose the wrong magnetic order, or give one to a crystal that really has none."], "caution": "Some of these results are doubtful; see the notes after them.", "values": {"anisotropy_constant_MJ_per_m3": 0.096, "anisotropy_energy_meV_per_magnetic_atom": 0.13, "easy_axis": "[0.05 1 0]", "hard_axis": "c", "direction_is_clear_of_the_known_error": false, "orbital_moments_μB": {"spins along [0.05 1 0]": {"Mn": 0.02}, "spins along [1 0 0]": {"Mn": 0.017}}}, "structure": {"cell": {"a": 4.48, "b": 15.821, "c": 11.979}, "sites": [["Fr", "4c", 0, 0.2614, 0.25], ["Mn", "4c", 0, 0.5413, 0.25], ["Ac", "4a", 0, 0, 0], ["Se", "4c", 0, 0.9516, 0.25], ["Se", "8f", 0, 0.3763, 0.5719]], "relaxed_in": "r²SCAN+rVV10", "starting_structure": "a guess, made by putting other elements into another crystal's structure, with its cell estimated from like compounds, by learned potentials and a fit to DFT's volumes"}, "ground_state": {"method": "r²SCAN+rVV10", "program": "dft", "energy_above_hull_meV_per_atom": 41, "magnetic_order": "antiferromagnetic"}, "notes_on_the_results": {"notes": ["Spin–orbit coupling is added to the collinear state by second variation. In r²SCAN the spin moments within atomic spheres are Mn ±4.22 μB. Without spin–orbit coupling, and on a rough k-mesh, the gap is about 2.2 eV.", "The easiest direction comes out as [0.05 1 0]. Spins along [1 0 0] cost 0.127 meV per magnetic atom more, and along c, the hardest, 0.259. The barrier between the first two is K = 0.096 MJ/m³. In our tests on insulators semilocal functionals have missed by as much as this K, so which direction is easiest is in some doubt. The order has less symmetry than the crystal, and this is for the domain whose spins are reversed by the shortest step along [1 −1 0] and kept by that along [110].", "In meV per magnetic atom, the energy along [1 0 0] less that along [0.05 1 0] is made of +0.088 from spin–orbit coupling in second variation and +0.039 from the dipolar fields between the atoms (without a sample's shape). Half the change in each element's spin–orbit energy is Fr +0.007, Mn +0.031, Ac +0.009, Se +0.039. That splits what two elements cause together equally between them, and would add up to the first part if second order were exact.", "Orbital moments are means over a site's atoms, projected on orthogonalised (Löwdin) atomic orbitals, in second variation, and positive where parallel to the atom's spin.", "The dipolar part is summed over the spin density of the run without spin–orbit coupling. It leaves out each atom's field on itself, taking an atom to be all the points that lie nearest to it. With touching spheres as the atoms, it would be +0.041 meV per magnetic atom, in place of +0.039.", "In its projected form, r²SCAN sees the spin density only along the direction that is being tested, so a tilt of the spins away from that direction has no exchange field.", "The finest k-mesh has 96 points, with a smearing of 0.05 eV. The directions are compared by their free energies at that smearing. The PAW data and the cutoff, of 528 eV, are the defaults of the DFT code."]}, "run_times": {"this_property": ["r²SCAN single point (24 atoms, 12 k-points, spin-polarised): 26 s on 16 vCPUs (Intel Xeon).", "NumPy and SciPy, dipolar sum over the spin density: 18 s on 16 vCPUs (Intel Xeon).", "r²SCAN single point with force-theorem magnetic anisotropy, continued from the converged state, 2 runs (24 atoms, 12 k-points, spin-polarised): 88 s and 4.8 min (96-point k-mesh for the non-self-consistent bands) on 16 vCPUs (Intel Xeon).", "Together these used 1.9 vCPU-hours."]}}